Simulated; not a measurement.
{"material": "ZrO2 with Zn on 3.12% of the cation sites and W on 3.12% of the cation sites, stress-free", "series": ["Fluorite oxides with 1 Zn on cation sites and 1 W on cation sites, in a cell of 32 formula units, stress-free: the host changes", "ZrO2 with 1 X on cation sites and 1 W on cation sites, in a cell of 32 formula units, stress-free: the element X changes", "ZrO2 with n Zn on cation sites and n W on cation sites, in a cell of 32 formula units, stress-free: the number n changes"], "method": "Plane-wave PAW DFT in our DFT code, with static nuclei, in a neutral periodic cell of 32 formula units, Zr30ZnWO64. Structures were searched with the learned potential PET-MAD, which also proposed the steps, and relaxed on r²SCAN+rVV10's forces at the k-point (¼, ¼, ¼). Values in r²SCAN, PBEsol and LDA are each relaxed again in that functional, on its own lattice, and HSE06's are single points on the r²SCAN+rVV10 structures. Energies, gaps and charges are taken on four k-points that include Γ, after a search for lower electronic states, which also tries spin in the main method, and in the others if the gap is narrow. A gap is between the last filled and the first empty level there, a defect's included. The smooth cutoff is centred at 570 eV, or 510 eV in HSE06. The cell's edges are free and its angles held. The polar phase's long axis is a, its polar and spacer layers alternate along b, and its polar axis is c. Space groups are those of the pure oxides. The starting state was tested for a plateau by relaxing its atoms further, towards 0.001 eV/Å, and then its cell if they moved, and any fall of over 0.5 meV per formula unit was kept. The reversed states and any minimum on a route weren't tested so. The cations are in one fixed quasi-random arrangement. Coordinations are Hoppe's effective ones, with their weighted bond lengths. The dopants' and vacancies' sites aren't searched again in the reversed state, so it can differ in energy. Uniform reversal is a climbing elastic band on which the rows of anions along c are held in step, as is the ions' net shift along a and b. The atoms are otherwise free. A barrier is its top over the starting state. That top wasn't tested for a second unstable direction, so a lower way may lie beside it. The polarisation is half the charge that a reversal moves along c, by Berry phases. Those phases, and the images' and the reversed state's energies, are at (¼, ¼, ¼). The steepest slope is the field along c at which the band's own path would run downhill throughout. Nothing is relaxed in a field, so it only estimates the intrinsic coercive field. Real films switch by nuclei and moving walls, at lower fields. The free path holds no atoms, and its barrier depends on the cell's size. It was searched with PET-MAD, on which its way between the saddles rests. The other methods have only the saddle that is highest in the main one.", "known_errors": ["The checks against measurements give mean differences, for r²SCAN+rVV10 unless another method is named. Our marks were set beforehand. A value's is in brackets, and changes between compositions or stresses have to be within 50% of their size, with 80% going the right way.", "The polarisation by the tetragonal route, against spontaneous ones inferred from Y-doped HfO2 films: 12% off on 3 values (mark 20%). This met our marks.", "That polarisation, against √3 times the remanent one of (111) HfO2 films with Ce, Y or Zr: 2.1 times as large on 5 values (mark 20%); the changes are 46% off; 2 of 2 go the right way. This missed our marks. A remanent value counts only the part of a film that is polar and switches.", "The steepest slope of a uniform reversal's energy against its polarisation, on the route where it's least, against the coercive fields along c of (111) HfO2 films with Ce, Y or Zr: 7.7 times as large on 5 values (mark 50%). This missed our marks. Films switch by nuclei and moving walls.", "Barriers have no measured values. Other dopants weren't checked, nor the effects of vacancies or strain.", "VASP's r²SCAN+rVV10 differs by 4% on 22 barriers (of 74 meV per formula unit on average).", "In undoped crystals, on 24 barriers (of 106 meV per formula unit on average), the differences from the RPA are 5% for r²SCAN+rVV10, 7% for r²SCAN, 5% for PBEsol, 9% for LDA and 12% for HSE06.", "The free path is searched twice, the second time harder, and the lower sound one is kept. ", "Our DFT code warns that the Berry phases' mesh is coarse, but 2×2×4 k-points changed 15 polarisations by 0.3% at most.", "Another quasi-random arrangement of the dopants changed 48 uniform barriers by 11% on average, and 37 meV per formula unit at most."], "doubts": ["Some of these results are doubtful; see the notes after them."], "starting_state": {"r²SCAN+rVV10": {"a_b_c_A": [5.267, 5.052, 5.077], "volume_per_cation_site_A3": 33.77, "by_element": {"Zn": {"coordination": 5.4, "bond_A": 2.13, "bader_charge_e": 1.41}, "Zr": {"coordination": 6.7, "bond_A": 2.142, "bader_charge_e": 2.69}, "W": {"coordination": 6.2, "bond_A": 1.968, "bader_charge_e": 3.14}, "O": {"coordination": 3.3, "bond_A": 2.132, "bader_charge_e": -1.33}}, "mean_anion_shifts_from_fluorite_A": {"tetragonal_along_a": 0.361, "polar_along_c": 0.28, "antipolar_along_c": 0.28}}, "gap_eV": {"r²SCAN+rVV10": 2.86, "HSE06": 3.91}}, "uniform_reversal": {"by the tetragonal structure": {"motion": "The threefold oxygens go back through their fluorite sites, and the same layers end polar.", "barrier_meV_per_formula_unit": {"r²SCAN+rVV10": 34.6, "r²SCAN": 32.7, "PBEsol": 34.9, "LDA": 31.5, "HSE06": 32.2}, "polarisation_uC_per_cm2": {"r²SCAN+rVV10": 52.8, "r²SCAN": 50.0, "PBEsol": 53.4, "LDA": 55.8}, "steepest_slope_as_a_field_there_and_back_MV_per_cm": {"r²SCAN+rVV10": [6.2, 9.6], "r²SCAN": [6.0, 8.8], "PBEsol": [6.3, 10.0], "LDA": [8.5, 9.1]}, "reversed_state's_energy_meV_per_formula_unit": {"r²SCAN+rVV10": -1.2, "r²SCAN": -1.3, "PBEsol": -0.9, "LDA": -0.5}, "r²SCAN+rVV10": {"tetragonal_minimum": "yes", "anions'_mean_travel_against_the_cations_A": 0.563, "effective_charge_of_an_anion_over_that_travel_e": -1.98, "images": {"charge_switched_uC_per_cm2": [0.0, 7.2, 14.5, 21.6, 27.3, 37.6, 47.9, 62.1, 76.4, 82.9, 90.1, 97.7, 105.5], "energy_meV_per_formula_unit": [0.0, 4.6, 13.6, 20.6, 22.3, 16.6, 11.6, 22.6, 34.8, 31.9, 21.1, 6.0, -1.2], "largest_force_left_eV_per_A": 0.06}}, "top": {"r²SCAN+rVV10": {"a_b_c_A": [5.253, 5.084, 5.085], "volume_per_cation_site_A3": 33.95, "by_element": {"Zn": {"coordination": 4.9, "bond_A": 2.088, "bader_charge_e": 1.41}, "Zr": {"coordination": 6.3, "bond_A": 2.132, "bader_charge_e": 2.69}, "W": {"coordination": 4.7, "bond_A": 1.878, "bader_charge_e": 3.1}, "O": {"coordination": 3.1, "bond_A": 2.118, "bader_charge_e": -1.33}}, "mean_anion_shifts_from_fluorite_A": {"tetragonal_along_a": 0.321, "polar_along_c": -0.121, "antipolar_along_c": -0.093}}, "gap_eV": {"r²SCAN+rVV10": 3.1, "HSE06": 4.16}}}, "with the layers changing roles": {"motion": "The spacer layers turn polar as the polar ones turn into spacers. Halfway is the Pbcn structure, or the tetragonal one where the antipolar shift vanishes.", "barrier_meV_per_formula_unit": {"r²SCAN+rVV10": 86.9, "r²SCAN": 55.7, "PBEsol": 85.8, "HSE06": 36.5}, "HSE06_along_the_band": {"about": "The r²SCAN+rVV10 top is image 5, where the start is 0. HSE06 was run on each inner image whose r²SCAN+rVV10 energy over the start is positive and exceeds 80% of HSE06's at that top, and its highest counts as its top. Its own path wasn't relaxed.", "energy_by_image_meV_per_formula_unit": {"2": 19.1, "3": 33.9, "4": 35.2, "5": 20.8, "6": 21.5, "7": 21.3, "8": 36.5, "9": 34.0, "10": 16.9}}, "another_way": "In r²SCAN+rVV10 this band keeps an antipolar shift halfway, as the Pbcn structure does. A second band to the same state, begun by the tetragonal structure, has a barrier of 32.8 meV per formula unit. So this route's other values aren't for the lowest way to that state.", "polarisation_uC_per_cm2": {"r²SCAN+rVV10": 52.5, "r²SCAN": 49.7, "PBEsol": 53.1, "LDA": 55.6}, "steepest_slope_as_a_field_there_and_back_MV_per_cm": {"r²SCAN+rVV10": [12.2, 11.7], "r²SCAN": [9.1, 8.7], "PBEsol": [10.8, 12.3]}, "reversed_state's_energy_meV_per_formula_unit": {"r²SCAN+rVV10": -1.3, "r²SCAN": -1.3, "PBEsol": -1.0, "LDA": -1.1}, "no_field": "In LDA the band takes another way, or is too irregular for one.", "antipolar_shift_near_halfway_A": {"r²SCAN+rVV10": 0.36, "r²SCAN": 0.37, "PBEsol": 0.35, "LDA": 0.01}, "r²SCAN+rVV10": {"anions'_mean_travel_against_the_cations_A": 0.56, "effective_charge_of_an_anion_over_that_travel_e": -1.98, "images": {"charge_switched_uC_per_cm2": [0.0, 10.6, 22.8, 34.4, 45.4, 52.6, 52.6, 52.7, 59.1, 70.0, 82.4, 95.2, 105.1], "energy_meV_per_formula_unit": [0.0, 10.7, 36.6, 65.4, 83.4, 87.0, 86.8, 86.8, 83.2, 63.3, 33.0, 8.3, -1.3], "largest_force_left_eV_per_A": 0.04}}, "top": {"r²SCAN+rVV10": {"a_b_c_A": [5.678, 4.977, 5.197], "volume_per_cation_site_A3": 36.72, "by_element": {"Zn": {"coordination": 5.5, "bond_A": 2.108, "bader_charge_e": 1.42}, "Zr": {"coordination": 5.7, "bond_A": 2.091, "bader_charge_e": 2.7}, "W": {"coordination": 5.6, "bond_A": 1.91, "bader_charge_e": 3.17}, "O": {"coordination": 2.8, "bond_A": 2.081, "bader_charge_e": -1.34}}, "mean_anion_shifts_from_fluorite_A": {"tetragonal_along_a": 0.563, "polar_along_c": 0.0, "antipolar_along_c": 0.364}}, "gap_eV": {"r²SCAN+rVV10": 3.28, "HSE06": 4.41}}}, "across the cation planes": {"motion": "The threefold oxygens go on through a plane of cations, by the Pbcm structure. That moves charge the opposite way to the other two routes.", "barrier_meV_per_formula_unit": {"r²SCAN+rVV10": 126.2, "r²SCAN": 139.2, "PBEsol": 131.4, "LDA": 127.7, "HSE06": 159.8}, "polarisation_uC_per_cm2": {"r²SCAN+rVV10": 67.9, "r²SCAN": 70.1, "PBEsol": 67.8, "LDA": 67.3}, "steepest_slope_as_a_field_there_and_back_MV_per_cm": {"r²SCAN+rVV10": [13.5, 13.5], "r²SCAN": [14.4, 14.4], "PBEsol": [14.3, 14.2], "LDA": [14.2, 14.2]}, "reversed_state's_energy_meV_per_formula_unit": {"r²SCAN+rVV10": -1.1, "r²SCAN": -1.1, "PBEsol": -0.7, "LDA": -0.8}, "r²SCAN+rVV10": {"anions'_mean_travel_against_the_cations_A": 0.709, "effective_charge_of_an_anion_over_that_travel_e": -2.02, "images": {"charge_switched_uC_per_cm2": [0.0, 8.8, 20.1, 34.2, 50.2, 67.6, 85.8, 102.2, 116.2, 127.5, 135.8], "energy_meV_per_formula_unit": [0.0, 7.9, 33.2, 73.1, 110.9, 126.2, 109.5, 70.5, 31.1, 6.2, -1.1], "largest_force_left_eV_per_A": 0.04}}, "top": {"r²SCAN+rVV10": {"a_b_c_A": [5.284, 4.997, 4.989], "volume_per_cation_site_A3": 32.93, "by_element": {"Zn": {"coordination": 5.1, "bond_A": 2.105, "bader_charge_e": 1.4}, "Zr": {"coordination": 6.1, "bond_A": 2.128, "bader_charge_e": 2.67}, "W": {"coordination": 5.7, "bond_A": 1.928, "bader_charge_e": 3.12}, "O": {"coordination": 3.0, "bond_A": 2.104, "bader_charge_e": -1.32}}, "mean_anion_shifts_from_fluorite_A": {"tetragonal_along_a": 0.369, "polar_along_c": 0.621, "antipolar_along_c": 0.619}}, "gap_eV": {"r²SCAN+rVV10": 2.74, "HSE06": 3.81}}}}, "easiest_uniform_route": {"r²SCAN+rVV10": "with the layers changing roles or by the tetragonal structure (within 2 meV)", "note": "r²SCAN+rVV10 counts the second band with the layers changing roles. The other methods have only the first bands."}, "lowest_free_path_found": {"search": "PET-MAD relaxed 14 paths, towards 3 reversed states. The one that was kept, by its r²SCAN+rVV10 top, began as the route with the layers changing roles, taken as a moving front. It has 2 high summits in PET-MAD, of which r²SCAN+rVV10 refined 1. No path began from the second, lower band with the layers changing roles, which might have led to a lower one.", "barrier_meV_per_formula_unit": {"r²SCAN+rVV10": 18.5, "r²SCAN": 15.6, "PBEsol": 19.8, "LDA": 20.1, "HSE06": 14.3}, "r²SCAN+rVV10": {"barrier_eV_per_cell": 0.59, "barrier_over_the_lowest_uniform_one": 0.56, "rows_of_oxygen_at_the_top": {"under a fifth of the way": 2, "on their way": 7, "over four fifths of the way": 7}}, "top": {"r²SCAN+rVV10": {"a_b_c_A": [5.26, 5.081, 5.089], "volume_per_cation_site_A3": 34.0, "by_element": {"Zn": {"coordination": 4.5, "bond_A": 2.057, "bader_charge_e": 1.4}, "Zr": {"coordination": 6.3, "bond_A": 2.133, "bader_charge_e": 2.69}, "W": {"coordination": 5.3, "bond_A": 1.893, "bader_charge_e": 3.15}, "O": {"coordination": 3.1, "bond_A": 2.116, "bader_charge_e": -1.33}}, "mean_anion_shifts_from_fluorite_A": {"tetragonal_along_a": 0.329, "polar_along_c": -0.114, "antipolar_along_c": 0.109}}, "gap_eV": {"r²SCAN+rVV10": 3.42, "HSE06": 4.49}}}, "changes": {"from": "ZrO2, stress-free", "the barrier to uniform reversal by the tetragonal structure, in meV per formula unit": {"r²SCAN+rVV10": -7.6, "r²SCAN": -8.1, "PBEsol": -6.6, "LDA": -7.5, "HSE06": -8.9, "methods_agree_on_the_sign": "yes"}, "the barrier to uniform reversal with the layers changing roles, in meV per formula unit": {"r²SCAN+rVV10": -22.2, "r²SCAN": -23.5, "PBEsol": -22.2, "HSE06": -23.0, "methods_agree_on_the_sign": "yes among these, but there is no value in LDA", "note": "The other case's record lists a doubt on this."}, "the barrier to uniform reversal across the cation planes, in meV per formula unit": {"r²SCAN+rVV10": -2.9, "r²SCAN": -3.2, "PBEsol": -3.4, "LDA": -3.0, "HSE06": -4.0, "methods_agree_on_the_sign": "yes"}, "the barrier on the lowest free path found, in meV per formula unit": {"r²SCAN+rVV10": -23.7, "r²SCAN": -25.2, "PBEsol": -21.8, "LDA": -18.2, "HSE06": -26.6, "methods_agree_on_the_sign": "yes", "note": "The two paths lead to different reversed states, by different routes, which the methods can rank differently. The two paths differ in kind, as only one has its rows in step at its top."}, "the polarisation that reverses by the tetragonal structure, in μC/cm²": {"r²SCAN+rVV10": -0.9, "r²SCAN": -1.7, "PBEsol": -1.1, "LDA": -0.6, "methods_agree_on_the_sign": "yes"}, "the polarisation that reverses across the cation planes, in μC/cm²": {"r²SCAN+rVV10": 1.4, "r²SCAN": 2.3, "PBEsol": 1.6, "LDA": 1.2, "methods_agree_on_the_sign": "yes"}}, "r²SCAN+rVV10_structure_at_the_top_by_the_tetragonal_structure": {"cell_A": [[10.506, 0.0, 0.0], [0.0, 10.168, 0.0], [0.0, 0.0, 10.17]], "fractional_positions": {"Zn": "0.9967 0.9933 0.0242", "Zr": "0.9903 0.0050 0.5236; 0.9943 0.2355 0.2640; 0.0072 0.2364 0.7852; 0.9969 0.4908 0.0220; 0.9907 0.5050 0.5273; 0.0060 0.7559 0.2653; 0.0060 0.7473 0.7845; 0.2598 0.0084 0.2781; 0.2561 0.0033 0.7819; 0.2410 0.2439 0.0313; 0.2398 0.2428 0.5375; 0.2501 0.4999 0.7790; 0.2518 0.7524 0.0228; 0.2330 0.7509 0.5285; 0.4926 0.0086 0.0280; 0.4914 0.0046 0.5279; 0.5109 0.2507 0.2802; 0.5026 0.2504 0.7793; 0.5002 0.5075 0.0218; 0.4976 0.5051 0.5295; 0.5146 0.7533 0.2718; 0.5032 0.7469 0.7730; 0.7594 0.9962 0.2682; 0.7585 0.0054 0.7771; 0.7403 0.2432 0.0243; 0.7420 0.2433 0.5273; 0.7643 0.5027 0.2744; 0.7585 0.5037 0.7750; 0.7477 0.7521 0.0179; 0.7424 0.7473 0.5264", "W": "0.2590 0.5062 0.2847", "O": "0.1512 0.1235 0.1616; 0.1010 0.1359 0.4078; 0.1424 0.1127 0.6545; 0.1086 0.1131 0.9079; 0.0887 0.3574 0.1350; 0.1771 0.3875 0.3865; 0.0877 0.3593 0.6345; 0.1544 0.3635 0.8898; 0.1710 0.6070 0.1593; 0.1031 0.6225 0.3959; 0.1441 0.6133 0.6491; 0.1061 0.6159 0.9066; 0.0960 0.8493 0.1161; 0.1604 0.8716 0.3787; 0.0788 0.8542 0.6222; 0.1701 0.8480 0.8634; 0.3981 0.1458 0.1454; 0.3529 0.1428 0.3984; 0.3912 0.1363 0.6486; 0.3548 0.1315 0.8996; 0.3284 0.4029 0.1510; 0.4155 0.4035 0.3768; 0.3409 0.3869 0.6401; 0.4030 0.3800 0.8989; 0.4100 0.6464 0.1350; 0.3435 0.6350 0.3810; 0.3929 0.6400 0.6344; 0.3559 0.6291 0.8887; 0.3417 0.8988 0.1287; 0.4150 0.8909 0.3771; 0.3317 0.8945 0.6259; 0.4107 0.8851 0.8843; 0.6439 0.1213 0.1525; 0.6012 0.1193 0.4025; 0.6418 0.1175 0.6518; 0.6019 0.1204 0.9005; 0.5852 0.3653 0.1293; 0.6664 0.3608 0.3776; 0.5857 0.3597 0.6282; 0.6560 0.3661 0.8795; 0.6586 0.6200 0.1440; 0.5999 0.6182 0.3950; 0.6438 0.6161 0.6464; 0.6053 0.6194 0.8930; 0.5972 0.8716 0.1308; 0.6639 0.8611 0.3797; 0.5824 0.8597 0.6268; 0.6584 0.8637 0.8769; 0.8930 0.1153 0.1452; 0.8495 0.1300 0.3976; 0.8951 0.1371 0.6477; 0.8489 0.1429 0.8908; 0.8409 0.3739 0.1331; 0.9224 0.3882 0.3769; 0.8326 0.3958 0.6217; 0.9086 0.3886 0.8749; 0.9143 0.6120 0.1568; 0.8516 0.6311 0.4034; 0.8942 0.6367 0.6529; 0.8569 0.6298 0.9025; 0.8451 0.8605 0.1455; 0.9142 0.8911 0.3774; 0.8312 0.8974 0.6217; 0.9076 0.8885 0.8796"}}, "notes_on_the_results": {"doubts": ["In LDA the band with the layers changing roles settled on another way than in r²SCAN+rVV10, so its top (32.2 meV per formula unit) isn't counted as this route's barrier.", "In r²SCAN+rVV10 the band with the layers changing roles turns sharply at its highest image, which thus wasn't climbing when the band ended. So that barrier is only that image's height, and may be no saddle's."]}, "run_times": ["tighter r²SCAN+rVV10 relaxations of the phases in our DFT code, 12 runs (96 atoms): 49 to 80 s each on 8 vCPUs (AMD EPYC 9755).", "one route's r²SCAN+rVV10 relaxations and elastic bands in our DFT code, with starts and steps from PET-MAD, 4 runs (96 atoms): 597 to 1,525 s each on 8 vCPUs (AMD EPYC 9755).", "a search for paths with PET-MAD, and its r²SCAN+rVV10 saddles in our DFT code, 2 runs (96 atoms): 708 to 1,084 s each on 16 vCPUs (Intel Xeon 6975P-C).", "r²SCAN+rVV10 single points in our DFT code, with a search for lower electronic states and Bader charges (96 atoms): 1,412 s on 8 vCPUs (AMD EPYC 9755).", "the phases, bands and saddle relaxed again in r²SCAN, in our DFT code, with steps from PET-MAD (96 atoms): 1,703 s on 8 vCPUs (AMD EPYC 9755).", "tighter r²SCAN relaxations of the phases in our DFT code (96 atoms): 401 s on 8 vCPUs (Intel Xeon Platinum 8124M).", "r²SCAN single points in our DFT code, with a search for lower electronic states (96 atoms): 682 s on 8 vCPUs (AMD EPYC 9755).", "the phases, bands and saddle relaxed again in PBEsol, in our DFT code, with steps from PET-MAD (96 atoms): 1,032 s on 8 vCPUs (AMD EPYC 9755).", "tighter PBEsol relaxations of the phases in our DFT code (96 atoms): 144 s on 8 vCPUs (AMD EPYC 9755).", "PBEsol single points in our DFT code, with a search for lower electronic states (96 atoms): 151 s on 8 vCPUs (AMD EPYC 9755).", "the phases, bands and saddle relaxed again in LDA, in our DFT code, with steps from PET-MAD (96 atoms): 2,466 s on 8 vCPUs (AMD EPYC 9755).", "tighter LDA relaxations of the phases in our DFT code (96 atoms): 158 s on 8 vCPUs (AMD EPYC 9755).", "LDA single points in our DFT code, with a search for lower electronic states (96 atoms): 164 s on 8 vCPUs (AMD EPYC 9755).", "HSE06 single points in our DFT code, with a search for lower electronic states, 2 runs (96 atoms): 58 to 76 s each on one H100.", "r²SCAN+rVV10 single points in our DFT code, with a search for lower electronic states and Berry phases (96 atoms): 1,924 s on 8 vCPUs (AMD EPYC 9755).", "r²SCAN single points in our DFT code, with a search for lower electronic states and Berry phases (96 atoms): 1,565 s on 8 vCPUs (AMD EPYC 9755).", "PBEsol single points in our DFT code, with a search for lower electronic states and Berry phases (96 atoms): 498 s on 8 vCPUs (AMD EPYC 9755).", "LDA single points in our DFT code, with a search for lower electronic states and Berry phases (96 atoms): 445 s on 8 vCPUs (AMD EPYC 9755).", "r²SCAN+rVV10 single points in our DFT code, with a search for lower electronic states, 3 runs (96 atoms): 180 to 228 s each on 8 vCPUs (AMD EPYC 9755)."]}